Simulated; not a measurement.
{"formula": "K2Ca2BiSb", "space_group": "P4mm", "property": "effective masses", "method": {"name": "r²SCAN+rVV10 without spin–orbit coupling or phonons, as the bare bands' conductivity masses, averaged over each edge's carriers at 300 K", "program": "The DFT code and BoltzTraP2 26.3.1"}, "notes": ["A carrier's mass is the harmonic mean over directions.", "The distance to the next band is the least at one k-point, among the states within 0.1 eV of the edge.", "Spin–orbit coupling on its heavy atoms can change the masses markedly.", "Coordinates of k are in the reciprocal axes of the conventional cell.", "The remaining notes are on the crystal's structure and ground state.", "Without spin–orbit coupling, the gap in r²SCAN+rVV10 of a compound of Pb, Bi or Po can be far wider than the real one, as it is in PbTe and Bi₂Te₃.", "With spin–orbit coupling a gap in r²SCAN+rVV10 is usually too narrow, so it needn't be nearer the real one than the gap without."], "caution": "Some of these results are doubtful; see the notes after them.", "values": {"electron_mass_mₑ": 0.34, "electron_masses_by_direction_mₑ": {"in the ab plane": 0.31, "along c": 0.43}, "electron_density_of_states_mass_mₑ": 0.36, "effective_density_of_conduction_states_at_300_K_per_cm3": 5.3e+18, "conduction_bottom_at": "Γ", "distance_to_the_next_conduction_band_eV": 0.08, "hole_mass_mₑ": 3.8, "hole_masses_by_direction_mₑ": {"in the ab plane": 2.9, "along c": 9.5}, "hole_density_of_states_mass_mₑ": 8.5, "effective_density_of_valence_states_at_300_K_per_cm3": 6.2e+20, "valence_top_at": "near k = (0.25, 0.25, 0.5)", "distance_to_the_next_valence_band_eV": 0.0}, "structure": {"cell": {"a": 5.323, "c": 8.295}, "sites": [["K", "1a", 0, 0, 0], ["K", "1b", 0.5, 0.5, 0.2683], ["Ca", "2c", 0.5, 0, 0.6391], ["Bi", "1a", 0, 0, 0.4261], ["Sb", "1b", 0.5, 0.5, 0.8418]], "relaxed_in": "r²SCAN+rVV10", "starting_structure": "a calculated one from the Open Quantum Materials Database"}, "ground_state": {"method": "r²SCAN+rVV10", "program": "dft", "energy_above_hull_meV_per_atom": 11, "magnetic_order": "none"}, "notes_on_the_results": {"on_the_method": {"known_error": "We have no test on bands as narrow as its holes', whose masses depend strongly on the functional, and whose real carriers often hop as small polarons."}}, "run_times": {"this_property": ["r²SCAN+rVV10 single point with band energies, 3 runs (6 atoms, 36 k-points): from 7 s (bands at 1 k-point) to 16 s (bands at 67 k-points) on 4 vCPUs (AMD EPYC), summing to 33 s.", "r²SCAN+rVV10 single point with band energies, 4 runs (6 atoms, 36 k-points): from 5 s (bands at 249 k-points) to 18 s (bands at 320 k-points) on 16 vCPUs, summing to 47 s.", "BoltzTraP2, band interpolation and Boltzmann transport (6 atoms, 7 bands, 491 irreducible k-points): 11 s on 4 vCPUs (Intel Xeon).", "Together these used 15 vCPU-minutes."]}}